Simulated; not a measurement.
{"formula": "Sr3Th3NpN8", "space_group": "R-3m", "property": "magnetic ground state among collinear orders", "method": {"name": "r²SCAN", "program": "dft", "known_error": "On compounds of Ce, Yb and the actinides in our tests, it told rightly whether a magnet has a net moment or is an antiferromagnet in 29 of 41, and gave moments to 30 of 43 that have no magnetic order."}, "notes": ["The moments are spins alone, and a site's is that within a sphere whose radius is about 0.4 of its atom's shortest bond.", "A label such as N2 counts that element's sites, in the structure's order.", "The values with spin–orbit coupling rest on a further run, with no atom moved and the spins started along c. All the others leave it out. A small change in an actinide's spin doesn't show that the coupling matters little.", "A partly filled 5f shell has several states in r²SCAN, and a calculation can end in one that is up to 0.1 eV per atom above the lowest, with another gap and another ranking of the magnetic orders.", "The moments on neptunium are the spins alone, without the orbital moment, which opposes the spin and is usually as large or larger. The real moments on neptunium, and their order, may be quite different, or they may vanish.", "r²SCAN puts the filled 5f levels of neptunium too high and the empty ones too low, so the real gap may be much wider than r²SCAN's.", "With spin–orbit coupling a gap in r²SCAN is usually too narrow, so it needn't be nearer the real one than the gap without."], "caution": "Some of these results are doubtful; see the notes after them.", "values": {"magnetic_order": "antiferromagnetic", "kind_of_order_is_decided_in_this_method": true, "net_moment_μB_per_formula_unit": 0.0, "site_moments_μB": {"Np": [1.15, -1.15], "N2": [0.05, -0.05]}, "with_spin_orbit": {"sizes_of_spin_moments_μB": {"Np": 1.04}}, "without_it_on_the_same_k_points": {"sizes_of_spin_moments_μB": {"Np": 1.14}}, "list_of_orders": [{"order": "the ground state's order (spins opposed in 2/3 of the Np–Np pairs at 7.30 Å and 2/3 at 7.36 Å)", "energy_meV_per_magnetic_atom": -3.7}, {"order": "spins opposed in 2/3 of the Np–Np pairs at 7.30 Å and 1/3 at 7.36 Å", "energy_meV_per_magnetic_atom": -3.4}, {"order": "spins opposed in none of the Np–Np pairs at 7.30 Å and all at 7.36 Å", "energy_meV_per_magnetic_atom": -0.9}, {"order": "parallel spins", "energy_meV_per_magnetic_atom": 0}]}, "structure": {"cell": {"a": 7.303, "c": 18.104}, "sites": [["Sr", "9d", 0.5, 0, 0.5], ["Th", "9e", 0.5, 0, 0], ["Np", "3a", 0, 0, 0], ["N", "6c", 0, 0, 0.2626], ["N", "18h", 0.1492, 0.8508, 0.0619]], "relaxed_in": "r²SCAN", "starting_structure": "a calculated one from the Alexandria database"}, "ground_state": {"method": "r²SCAN", "program": "dft", "energy_above_hull_meV_per_atom": 27}, "notes_on_the_results": {"notes": ["By their coarse meshes of k-points, the list's energies can be several meV off.", "Spins are opposed in 2/3 of the Np–Np pairs at 7.30 Å and in 2/3 at 7.36 Å. The spins form alternating (012) layers, 5.2 Å apart. With its spins parallel, the net moment is 1.00 μB per formula unit, which counts the spin outside the spheres too.", "This is the lowest state found from five collinear starts. The list's distances and energies, per Np, are from rougher runs with fewer k-points, on the structure relaxed from parallel spins. With the full k-points, and relaxed only where that promised a gain, this state lies 3.7 meV per Np below parallel spins. Relaxing this order promised next to no gain, so its structure is the one to which the parallel start relaxed. The list leaves out the state without moments, which lies at +573."]}}